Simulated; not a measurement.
{"formula": "Cd(CH4N2S)2(SCN)2", "space_group": "P-1", "property": "orbital make-up of the electronic states", "method": {"name": "r²SCAN+rVV10, with Löwdin's projections of the states", "program": "our DFT code", "known_error": "In our tests on 61 crystals, our DFT code and VASP agreed within 0.05 eV on a centre and 1 point on a share nine times in ten, but another choice of orbitals often changes a share by 10 to 60% of itself, and typically moves a centre by 0.1 eV, or by 0.3 for an early metal's d and 0.7 for a metal's p."}, "notes": ["Our DFT code projects the states on free atoms' orbitals, made orthogonal by Löwdin's method, and our own script averages over energy, so counts and shares are approximate.", "A shell's centre is the mean energy of the middle 80% of its filled states, over all its element's atoms, and its marks are the means around their 10% and 90% points. Its count includes its share of the bonds, so a formally empty shell has one too.", "In our tests against measurement (in arXiv:1505.05245 and arXiv:2007.11150), r²SCAN put the d states of Zn and Cd 1.6 to 3.2 eV too high.", "Energies are from the valence-band top, and states are counted down to −12 eV, or −17 for Cd 4d. A shell may have gaps between its marks, so its centre is a mean and needn't be a level. Weight in a distant band can pull a mark far out, and the centre too.", "The shares of the highest filled and the lowest empty state are means over any states that are degenerate with them. Those within 0.3 eV can differ, since a flatter band nearby can outweigh that state.", "The rest of the states lies in shells that aren't named, such as most elements' outer s, or in no orbital, as between the atoms. At the lowest empty state it is so large that the named shells are a poor description. Most metals' empty p shells aren't projected on, so their neighbours' counts and shares take in part of that weight.", "The remaining notes are on the crystal's structure and ground state.", "The gap in r²SCAN+rVV10 is typically 20 to 30% too narrow, by our tests."], "caution": "Some of these results are doubtful; see the notes after them.", "structure": {"cell": {"a": 3.998, "b": 7.496, "c": 10.043, "alpha": 84.97, "beta": 80.49, "gamma": 77.17}, "sites": [["Cd", "1a", 0, 0, 0], ["C", "2i", 0.1022, 0.8257, 0.3099], ["C", "2i", 0.2326, 0.3107, 0.1927], ["N", "2i", 0.0348, 0.0872, 0.7773], ["N", "2i", 0.0279, 0.5462, 0.7868], ["N", "2i", 0.364, 0.216, 0.2959], ["H", "2i", 0.1279, 0.5029, 0.6929], ["H", "2i", 0.1229, 0.4707, 0.8665], ["H", "2i", 0.2489, 0.2432, 0.3921], ["H", "2i", 0.4409, 0.8965, 0.72], ["S", "2i", 0.2825, 0.7063, 0.431], ["S", "2i", 0.3946, 0.2527, 0.0272]], "relaxed_in": "r²SCAN+rVV10", "starting_structure": "a measured one from the Crystallography Open Database"}, "values": {"filled_shells": {"Cd 4d": {"electrons_per_atom": 10.0, "centre_eV": -7.16, "lower_mark_eV": -7.9, "upper_mark_eV": -6.0}, "C 2p": {"electrons_per_atom": 2.0, "centre_eV": -4.72, "lower_mark_eV": -8.4, "upper_mark_eV": -3.4}, "N 2p": {"electrons_per_atom": 4.0, "centre_eV": -4.99, "lower_mark_eV": -9.4, "upper_mark_eV": -0.7}, "H 1s": {"electrons_per_atom": 0.5, "centre_eV": -8.11, "lower_mark_eV": -10.6, "upper_mark_eV": -5.2}, "S 3p": {"electrons_per_atom": 4.4, "centre_eV": -1.77, "lower_mark_eV": -5.5, "upper_mark_eV": -0.1}}, "shares_within_0.3_eV_of_the_valence_band_top_percent": {"S 3p": 73, "N 2p": 24, "Cd 4d": 1, "the rest": 1}, "shares_within_0.3_eV_of_the_conduction_band_bottom_percent": {"C 2p": 32, "N 2p": 21, "S 3p": 7, "H 1s": 2, "the rest": 38}, "shares_of_the_highest_filled_state_percent": {"S 3p": 78, "N 2p": 21, "Cd 4d": 1, "the rest": 1}, "shares_of_the_lowest_empty_state_percent": {"C 2p": 30, "N 2p": 19, "S 3p": 7, "H 1s": 2, "the rest": 42}}, "ground_state": {"method": "r²SCAN+rVV10", "program": "our DFT code", "energy_above_hull_meV_per_atom": 86, "magnetic_order": "none"}, "notes_on_the_results": {"notes": ["What a shell has below the lowest energy that is counted, as in the 2s bands of N, O and F, is left out, so its count can be short. That limit may run through a band here, so the marks and centres of H 1s may depend on it."]}, "run_times": {"this_property": ["Our DFT code, r²SCAN+rVV10 single point with density of states (23 atoms, 84 k-points, 720-point k-mesh for the density of states): 47 s on 16 vCPUs (AMD EPYC)."]}}